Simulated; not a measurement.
{"formula": "ZnSe", "crystal": "ZnSe", "space_group": "F-43m", "property": "how much a point defect lowers the lattice thermal conductivity", "of": {"defect": "As on Zn's site", "site": "4a (0, 0, 0)", "charge": 1, "unpaired_electrons": 0, "guest's_distance_from_that_site_in_r²SCAN_Å": 0.0, "masses_amu": {"As": 74.9, "Zn": 65.4}, "1e20_per_cm3_as_percent_of_the_atoms": 0.23}, "series": ["Defects on Zn's site in ZnSe, at a charge of +1, as scatterers of heat", "As on Zn's site in ZnSe, at each charge, as a scatterer of heat", "As on Zn's site in different crystals, at a charge of +1, as a scatterer of heat"], "method": {"programs": "VASP 6.6.1 for the forces, phono3py 4.13 for three-phonon scattering and the Boltzmann equation, FourPhonon 1.3 for four-phonon scattering, and our own scripts for the sum over the three lowest branches, isotope scattering (by Tamura's formula), relaxations, force constants and T-matrix", "steps": ["The defect's spin and starting structure were taken from a separate search of ours in VASP, among several structures. By that search's energies in r²SCAN, set against HSE06's band edges, this is its stable charge for Fermi levels from 0.08 to 1.64 eV above the valence-band top, in a gap of 2.42 eV.", "It was relaxed in r²SCAN in supercells of 64 and 216 sites, and from r²SCAN's structure in HSE06 and in PBEsol in 64, each at that method's own lattice constants, in a uniform background charge. Since one k-point can distort a defect in the small supercell, r²SCAN relaxed it there with 4 symmetric ones, and the force that one alone then leaves was taken out of the other two methods' relaxations. Its distances and stretching constants are given for the large supercell in r²SCAN, and for the small one in the other two.", "In each of those, force constants were calculated for the guest and its first neighbours, and for any far-moved or spin-bearing atoms and their neighbours, by moves of ±0.02 Å, with symmetry used for equivalent atoms. In r²SCAN's small supercell that was done for the nearest 17 atoms, out to about the second neighbours, and every method takes the outer ones' part from there. HSE06 and PBEsol take the change from the small supercell to the large one from r²SCAN. Further out, to about 11 Å, the change in the force constants comes from the defect's strain and the pure crystal's third-order constants.", "Each phonon's rate of scattering is the T-matrix's, which holds to all orders for one defect in an endless crystal (after Mingo and others, 2010). It's averaged over the defect's orientations, multiplied by the concentration, and added to the phonon's other rates. A rate that is given for a frequency is a weighted mean over the phonons within about 12% of it, each scaled to it as the fourth power (or within about 20% and as the square, for the pure crystal's). So near a sharp resonance it can be far from the rate at that very frequency. Mass and bonds interfere, so their separate parts don't add up to the whole. A resonance here is a frequency at which one scattering channel's phase shift rises through an odd multiple of π/2, where that channel scatters as strongly as it can. It may be sharp or very broad, and is counted only if the shift goes on by at least 0.1π before it falls back. The shifts are found with the crystal's spectrum smoothed over about 0.2% of its highest frequency, so a resonance that needs a sharper feature of that spectrum, such as a flat band's edge, isn't counted. In 200 tests on coarser grids of frequencies and wavevectors, 96% gave the same result within 3%. In the others the lowest resonance moved by up to 60%, or was found on only one grid.", "The pure crystal was relaxed in each method, at 0 K and with no thermal expansion. HSE06's was relaxed in r²SCAN with the hybrid's change in the forces and stress added, as found in a supercell of 64 atoms.", "Its harmonic force constants come from moving each atom by ±0.02 Å, in r²SCAN in a supercell of 216 atoms. HSE06's and PBEsol's are those, plus the method's own difference from r²SCAN in 64 atoms. Each supercell has one k-point, away from Γ, and a cutoff of 420 eV. The dipoles' long-range part has VASP's Born charges in PBEsol, and the electronic permittivity in r²SCAN from our DFT code. It's multiplied by 1.04 in HSE06 and 0.86 in PBEsol, as fitted to their distant force constants.", "Its third- and fourth-order constants were fitted to the forces in small, randomly shaken supercells, in r²SCAN and in PBEsol. HSE06 has no fit of its own. It takes r²SCAN's, with the third order multiplied by 0.97, the ratio of the two methods' cubic forces in one shaken supercell.", "The conductivity is the lattice's alone, with three-phonon, four-phonon and natural isotope scattering, and is a mean over directions unless one is named. Relaxation times were summed over a mesh of 29,791 wavevectors, except in the three lowest branches, which our own script summed over 6,000 distinct ones that crowd towards Γ. There the three- and four-phonon rates are interpolated, with the three-phonon ones near Γ calculated on meshes two and four times as fine. For longer waves than were calculated, both are taken to fall as the square of the frequency. What the full solution of the Boltzmann equation adds to the relaxation times' result was taken from a mesh of 9,261 wavevectors, and the tunnelling between branches was added."], "known_error": "This method missed our pass mark against measurements at 300 K. For 11 impurities that give few free carriers, r²SCAN's added thermal resistivity is typically off by a factor of 1.6, either way, where the mark was 1.5. The worst three are off by 2.5 to 3, and the conductivity itself typically by 22%. Of 21 pairs of their samples that differ clearly, 15 are in the right order. A twelfth impurity gave no result. It's much worse for dopants that give free carriers. For five in Si, 3C-SiC and GaN, the measured added resistivity is typically four times r²SCAN's, and can be far more, probably because the carriers' own scattering is left out. So these values aren't those of a crystal with that many free carriers. The change in the force constants is cut off beyond the nearest atoms, in every method alike. Against r²SCAN's own forces for a frozen sound wave, on ten dopants, that put the bonds' part of the scattering off by about 10% in the middle of the acoustic band, and by a typical factor of 1.5 (2.7 at worst) at the lowest frequencies tested, either way. Against published calculations of 12 defects, r²SCAN's added resistivity is within 40% for nine. For three shallow dopants it's about two to four times smaller than theirs, which we haven't explained."}, "results": {"r²SCAN": {"mean_conductivity_at_300_K_without_free_carriers_W_per_m_K": {"pure": 18.6, "1e17 per cm³": 18.6, "1e18 per cm³": 18.4, "1e19 per cm³": 16.8, "1e20 per cm³": 11.2, "1e21 per cm³": 4.93}, "defects_per_cm3_that_lower_it_by": {"a tenth": 1e+19, "half": 1.9e+20}, "with_1e20_defects_per_cm3": {"fall_at_300_K_percent": 40, "added_thermal_resistivity_at_300_K_m_K_per_kW": 35, "conductivity_at_300_K_with_part_of_the_scattering_W_per_m_K": {"the change of mass alone": 18.5, "the change of the bonds alone": 11.2}, "other_conductivities_W_per_m_K": {"at 200 K": {"pure": 30.1, "with_defects": 15.6}, "at 400 K": {"pure": 13.2, "with_defects": 8.76}, "at 600 K": {"pure": 8.05, "with_defects": 5.99}, "with boundaries that limit free paths to 20 nm, at 300 K": {"pure": 4.23, "with_defects": 3.3}, "with boundaries that limit free paths to 100 nm, at 300 K": {"pure": 8.59, "with_defects": 5.66}, "with boundaries that limit free paths to 1000 nm, at 300 K": {"pure": 14.4, "with_defects": 8.34}}, "below_which_half_of_the_heat_is_carried_by_relaxation_times_at_300_K": {"frequency_THz": {"pure": 1.4}, "free_path_nm": {"pure": 110}}, "mean_scattering_rates_of_phonons_at_300_K_per_ns": {"0.5 THz": {"by_the_defects": 0.44, "by_their_mass_alone": 0.00039, "by_their_bonds_alone": 0.44, "in_the_pure_crystal": 4.4}, "1 THz": {"by_the_defects": 16, "by_their_mass_alone": 0.0094, "by_their_bonds_alone": 16, "in_the_pure_crystal": 9.2}, "1.5 THz": {"by_the_defects": 120, "by_their_mass_alone": 0.11, "by_their_bonds_alone": 120, "in_the_pure_crystal": 32}, "2 THz": {"by_the_defects": 52, "by_their_mass_alone": 0.86, "by_their_bonds_alone": 51, "in_the_pure_crystal": 72}}}, "lowest_resonance": "none up to 3.7 THz, below which over 90% of the pure crystal's heat is carried", "the_guest's_neighbours": [{"to": "4 Se", "distance_Å": 2.6, "stretching_constant_eV_per_Å2": 3.2}], "Zn's_neighbours_in_the_pure_crystal": [{"to": "4 Se", "distance_Å": 2.45, "stretching_constant_eV_per_Å2": 3.9}], "principal_stiffnesses_against_moving_that_atom_alone_eV_per_Å2": {"As": [7.3, 7.3, 7.3], "Zn in the pure crystal": [6.2, 6.2, 6.2]}}, "HSE06": {"mean_conductivity_at_300_K_without_free_carriers_W_per_m_K": {"pure": 17.9, "1e17 per cm³": 17.8, "1e18 per cm³": 17.6, "1e19 per cm³": 15.8, "1e20 per cm³": 10.2, "1e21 per cm³": 4.22}, "defects_per_cm3_that_lower_it_by": {"a tenth": 8.3e+18, "half": 1.5e+20}, "with_1e20_defects_per_cm3": {"fall_at_300_K_percent": 43, "added_thermal_resistivity_at_300_K_m_K_per_kW": 42, "conductivity_at_300_K_with_part_of_the_scattering_W_per_m_K": {"the change of mass alone": 17.8, "the change of the bonds alone": 10.2}, "other_conductivities_W_per_m_K": {"at 200 K": {"pure": 29.0, "with_defects": 14.1}, "at 400 K": {"pure": 12.7, "with_defects": 8.06}, "at 600 K": {"pure": 7.69, "with_defects": 5.52}, "with boundaries that limit free paths to 20 nm, at 300 K": {"pure": 4.2, "with_defects": 3.21}, "with boundaries that limit free paths to 100 nm, at 300 K": {"pure": 8.48, "with_defects": 5.37}, "with boundaries that limit free paths to 1000 nm, at 300 K": {"pure": 14.0, "with_defects": 7.69}}, "below_which_half_of_the_heat_is_carried_by_relaxation_times_at_300_K": {"frequency_THz": {"pure": 1.5}, "free_path_nm": {"pure": 100}}, "mean_scattering_rates_of_phonons_at_300_K_per_ns": {"0.5 THz": {"by_the_defects": 0.62, "by_their_mass_alone": 0.00041, "by_their_bonds_alone": 0.62, "in_the_pure_crystal": 4.5}, "1 THz": {"by_the_defects": 26, "by_their_mass_alone": 0.0098, "by_their_bonds_alone": 26, "in_the_pure_crystal": 9.8}, "1.5 THz": {"by_the_defects": 130, "by_their_mass_alone": 0.11, "by_their_bonds_alone": 130, "in_the_pure_crystal": 32}, "2 THz": {"by_the_defects": 52, "by_their_mass_alone": 0.87, "by_their_bonds_alone": 52, "in_the_pure_crystal": 69}}}, "lowest_resonance": "none up to 3.7 THz, below which over 90% of the pure crystal's heat is carried", "the_guest's_neighbours": [{"to": "4 Se", "distance_Å": 2.59, "stretching_constant_eV_per_Å2": 3.5}], "Zn's_neighbours_in_the_pure_crystal": [{"to": "4 Se", "distance_Å": 2.47, "stretching_constant_eV_per_Å2": 3.8}], "principal_stiffnesses_against_moving_that_atom_alone_eV_per_Å2": {"As": [7.9, 7.9, 7.9], "Zn in the pure crystal": [6.1, 6.1, 6.1]}}, "PBEsol": {"mean_conductivity_at_300_K_without_free_carriers_W_per_m_K": {"pure": 18.7, "1e17 per cm³": 18.7, "1e18 per cm³": 18.5, "1e19 per cm³": 16.9, "1e20 per cm³": 11.8, "1e21 per cm³": 5.7}, "defects_per_cm3_that_lower_it_by": {"a tenth": 1.1e+19, "half": 2.4e+20}, "with_1e20_defects_per_cm3": {"fall_at_300_K_percent": 37, "added_thermal_resistivity_at_300_K_m_K_per_kW": 31, "conductivity_at_300_K_with_part_of_the_scattering_W_per_m_K": {"the change of mass alone": 18.6, "the change of the bonds alone": 11.9}, "other_conductivities_W_per_m_K": {"at 200 K": {"pure": 30.5, "with_defects": 16.8}, "at 400 K": {"pure": 13.2, "with_defects": 9.1}, "at 600 K": {"pure": 7.96, "with_defects": 6.11}, "with boundaries that limit free paths to 20 nm, at 300 K": {"pure": 3.87, "with_defects": 3.14}, "with boundaries that limit free paths to 100 nm, at 300 K": {"pure": 7.84, "with_defects": 5.5}, "with boundaries that limit free paths to 1000 nm, at 300 K": {"pure": 13.8, "with_defects": 8.41}}, "below_which_half_of_the_heat_is_carried_by_relaxation_times_at_300_K": {"frequency_THz": {"pure": 1.2}, "free_path_nm": {"pure": 190}}, "mean_scattering_rates_of_phonons_at_300_K_per_ns": {"0.5 THz": {"by_the_defects": 0.36, "by_their_mass_alone": 0.00044, "by_their_bonds_alone": 0.36, "in_the_pure_crystal": 3.9}, "1 THz": {"by_the_defects": 13, "by_their_mass_alone": 0.011, "by_their_bonds_alone": 13, "in_the_pure_crystal": 8.0}, "1.5 THz": {"by_the_defects": 100, "by_their_mass_alone": 0.16, "by_their_bonds_alone": 98, "in_the_pure_crystal": 42}, "2 THz": {"by_the_defects": 41, "by_their_mass_alone": 0.96, "by_their_bonds_alone": 40, "in_the_pure_crystal": 100}}}, "lowest_resonance": "none up to 3.6 THz, below which over 90% of the pure crystal's heat is carried", "the_guest's_neighbours": [{"to": "4 Se", "distance_Å": 2.59, "stretching_constant_eV_per_Å2": 3.6}], "Zn's_neighbours_in_the_pure_crystal": [{"to": "4 Se", "distance_Å": 2.44, "stretching_constant_eV_per_Å2": 4.1}], "principal_stiffnesses_against_moving_that_atom_alone_eV_per_Å2": {"As": [7.4, 7.4, 7.4], "Zn in the pure crystal": [6.3, 6.3, 6.3]}}}, "agreement": "At 300 K, 1e20 of these defects per cm³ lower the mean conductivity by 40% in r²SCAN, 43% in HSE06 and 37% in PBEsol. So the methods roughly agree on the added resistivity, whose largest value is 1.34 times the smallest. Beside that of the Zn that it replaces, the guest's mean stiffness is 17% higher in r²SCAN, 28% higher in HSE06 and 17% higher in PBEsol. In every method the change of the bonds alone scatters more than that of mass. None of them has a resonance in the range that was searched.", "structure": {"host": {"cell_in_Å": {"r²SCAN": {"a": 5.667}, "HSE06": {"a": 5.701}, "PBEsol": {"a": 5.64}}, "sites_in_r²SCAN": [["Zn", "4a", 0.0, 0.0, 0.0], ["Se", "4c", 0.25, 0.25, 0.25]], "starting_structure": "a measured one from the Crystallography Open Database"}, "the_guest's_place_in_r²SCAN_as_fractions_of_the_cell": [0.0, 0.0, 0.0], "nearby_atoms_in_r²SCAN_in_Å_from_the_guest_with_x_along_a_and_y_in_the_plane_of_a_and_b": [["As", 0.0, 0.0, 0.0], ["Se", 1.5, 1.5, 1.5], ["Se", -1.5, -1.5, 1.5], ["Se", -1.5, 1.5, -1.5], ["Se", 1.5, -1.5, -1.5], ["Zn", 2.89, 2.89, -0.04], ["Zn", -2.89, -2.89, -0.04], ["Zn", -2.89, -0.04, -2.89], ["Zn", 0.04, 2.89, -2.89], ["Zn", 2.89, -0.04, 2.89], ["Zn", 0.04, -2.89, 2.89], ["Zn", 2.89, -2.89, 0.04], ["Zn", -0.04, -2.89, -2.89], ["Zn", 2.89, 0.04, -2.89], ["Zn", -2.89, 2.89, 0.04], ["Zn", -2.89, 0.04, 2.89], ["Zn", -0.04, 2.89, 2.89]]}, "notes": {"on all the methods": ["These values are for this defect alone, spread at random, with no clusters or precipitates. The higher concentrations may be far more than the crystal can dissolve.", "A charged defect comes with free carriers or with other defects that balance its charge, and their own scattering is left out, as is any heat that carriers conduct. For a shallow dopant, the free carriers can scatter more than the dopant does.", "The charge's pull on the ions is included only within the supercell. In 16 tests in r²SCAN, carrying it on to 11 Å by Coulomb's law typically raised the added resistivity by about 10% (from −4 to +21%), so it's probably a little low here, unless other charges screen that pull. The rates at the lowest frequencies typically rose by half, and at most nearly threefold, while some others fell. In 56 more tests it moved the lowest resonance by over 10% in about a tenth, and at most by a factor of two.", "Spin–orbit coupling is left out.", "In r²SCAN, the added resistivity at 1e20 per cm³ changes by 2.1% without the finest mesh of wavevectors, by relaxation times, and by 0.9% if the second neighbours' own force constants come from the strain alone.", "In the small supercell, one k-point leaves a force of up to 0.12 eV/Å in r²SCAN on the structure that was relaxed with several. So the defect feels its periodic images strongly there, and the other methods' differences from r²SCAN are less sure.", "The pure crystal's own force constants and scattering rates were calculated once beforehand, in 722 core-hours, which the runs below leave out.", "VASP prints its BRMIX warning once in a charged cell's first, rough run, since that starts from neutral atoms' density. That one is harmless."], "on r²SCAN": ["Left free, it lost some of the symmetry of r²SCAN's structure in the small supercell, but gained under 1 meV by that. The single k-point lacks that symmetry too and is the likely cause, so it was relaxed again with the symmetry held, and that is the structure used."], "on PBEsol": ["Left free, it lost some of the symmetry of r²SCAN's structure in the small supercell, but gained under 1 meV by that. The single k-point lacks that symmetry too and is the likely cause, so it was relaxed again with the symmetry held, and that is the structure used."]}, "run_times": ["r²SCAN relaxation in VASP, 4 runs (64 to 216 atoms): 261 to 4,633 s each on 32 vCPUs (AMD EPYC, Intel Xeon).", "r²SCAN relaxation in VASP (64 atoms): 195 s on 16 vCPUs (AMD EPYC).", "r²SCAN force constants in VASP, 2 runs (64 atoms): 794 to 1,667 s each on 16 vCPUs (AMD EPYC).", "the change in the force constants, and the supercell's stability, 8 runs: 1 to 2 s each on 4 vCPUs (AMD EPYC).", "r²SCAN force constants in VASP, 2 runs (216 atoms): 6,170 to 9,146 s each on 32 vCPUs (AMD EPYC, Intel Xeon).", "the T-matrix, and the Boltzmann equation in phono3py, 3 runs: 303 to 405 s each on 16 vCPUs (AMD EPYC, Intel Xeon).", "the scattering's phase shifts, for any resonances, 3 runs: 111 to 118 s each on 16 vCPUs (AMD EPYC, Intel Xeon).", "HSE06 relaxation in VASP (64 atoms): 940 s on 32 vCPUs (AMD EPYC).", "HSE06 force constants in VASP, 2 runs (64 atoms): 1,502 to 1,675 s each on 32 vCPUs (AMD EPYC).", "PBEsol relaxation in VASP, 2 runs (64 atoms): 166 to 183 s each on 16 vCPUs (AMD EPYC).", "PBEsol force constants in VASP (64 atoms): 641 s on 16 vCPUs (AMD EPYC)."]}